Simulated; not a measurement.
{"formula": "BiPSe4", "space_group": "C2/c", "property": "Bader charges", "method": {"name": "r²SCAN+rVV10, with Bader's analysis of the density", "program": "our DFT code", "known_error": "In our tests on over 100 crystals, our DFT code's and VASP's mean charges of an element differed by 0.01 e in the median, and by about 0.3 e at most, in perchlorates, where our DFT code's match a calculation with all the electrons."}, "notes": ["Sites are numbered by element in the order of the structure's list, and are given only where an element's atoms differ by 0.05 e or more.", "A Bader charge is not an oxidation state: in a salt it's usually smaller, and in an alloy it also counts how the atoms share the space.", "Our own script averages the atoms' charges, and gives any maximum of the density on a bond between two like atoms of a non-metal or metalloid to those atoms.", "The values leave out spin–orbit coupling.", "The remaining notes are on the crystal's structure and ground state.", "Without spin–orbit coupling, the gap in r²SCAN+rVV10 of a compound of Pb, Bi or Po can be far wider than the real one, as it is in PbTe and Bi₂Te₃.", "With spin–orbit coupling a gap in r²SCAN+rVV10 is usually too narrow, so it needn't be nearer the real one than the gap without."], "values": {"mean_charges_e": {"Bi": 1.13, "P": 0.53, "Se": -0.41}, "charges_of_unlike_sites_e": {"Se1": -0.47, "Se2": -0.36}, "mean_basin_volumes_Å3": {"Bi": 27.0, "P": 15.2, "Se": 35.1}}, "structure": {"cell": {"a": 6.839, "b": 12.096, "c": 9.357, "beta": 109.14}, "sites": [["Bi", "4e", 0, 0.1587, 0.25], ["P", "4e", 0, 0.6085, 0.25], ["Se", "8f", 0.0682, 0.2874, 0.5789], ["Se", "8f", 0.2236, 0.0018, 0.1525]], "relaxed_in": "r²SCAN+rVV10", "starting_structure": "a calculated one from the Alexandria database"}, "ground_state": {"method": "r²SCAN+rVV10", "program": "our DFT code", "energy_above_hull_meV_per_atom": 133, "magnetic_order": "none"}, "run_times": {"this_property": ["Our DFT code, r²SCAN+rVV10 single point with Bader charges (12 atoms, 120 k-points): 17 s on 16 vCPUs (AMD EPYC)."]}}